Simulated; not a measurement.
{"property": "adsorption energy", "adsorbate": "H2", "adsorbate_name": "hydrogen", "adsorbate_formula": "H2", "surface": "bare monoclinic HfO₂(001)", "series": ["Adsorption of light diatomic gases on bare monoclinic HfO₂(001), changing the molecule", "Adsorption of H2 on monoclinic HfO₂(001), changing how the surface is ended"], "definition": "The energy of the slab with one adsorbate, less those of the relaxed clean slab and the free adsorbate, so that a negative one means binding. It has no zero-point, thermal or spin–orbit term.", "method": "Plane-wave PAW DFT, with a dipole correction and Gaussian smearing of 0.01 eV, extrapolated to none. r²SCAN+rVV10 relaxed the slabs at a cutoff of 570 eV with the Γ point. rev-vdW-DF2, RPBE-D3, HSE06-D3 and ωB97M-V are self-consistent single points on those structures, at 510 eV (570 for ωB97M-V). D3 is the dftd3 library's, with zero damping for RPBE and Becke–Johnson damping for HSE06. The free adsorbate is in a box, at Γ. The DFT code's cutoffs are the middle of a smooth edge, and its single points have its search for lower electronic states. The slab's runs have no spin, and that with the adsorbate was tested for a magnetic state.", "slab": "The slab was cut from the bulk crystal, with 4 trilayers, of which the lowest is held. Its back is bare and relaxed. Its cell has 64 O and 32 Hf, and one adsorbate on one side, which is 0.95 per nm².", "search": "The learned potential PET-MAD with D3 proposed poses from 80 starts and 24 further moves. DFT took a few steps in 4 trials, and went on to relax 2. The search was for the whole molecule, and didn't look for its reactions, whose products may lie much lower. Starts were put in contact, so a barrier may lie between the gas and a structure here.", "known_errors": "Against 25 measured energies of small molecules on bare MgO, TiO₂ and ZnO, r²SCAN+rVV10 passed our check. It missed them by 0.12 eV on average (20% of their mean), always binding too strongly, and changes between like cases by 0.08 eV (23%). The other methods' errors in the energies were 9% in rev-vdW-DF2, 17% in RPBE-D3, 24% in HSE06-D3 and 19% in ωB97M-V. In 76 adsorptions of molecules on silicon and, less often, its oxide and nitride, mostly weak ones, the mean differences from our values corrected to CCSD(T) were 8% (0.05 eV) for r²SCAN+rVV10, 10% for rev-vdW-DF2, 12% for ωB97M-V, 15% for RPBE-D3 and 17% for HSE06-D3. In 70 random cases, two searches that were at least as thorough as this one differed by over 0.05 eV in five (by up to 1.2 eV, or about 50%), and in a sixth only one of them found a minimum with the molecule whole. So a lower structure is missed in a few per cent or more. In 25 cases, 1.3 to 2 times the area moved the energy by 0.02 eV on average (1%), and 0.19 at most. In 27 cases on nine crystalline faces, a slab half as thick again moved it by 0.01 eV on average (1%) and 0.08 at most, but on rutile TiO₂(110) the thickness moved it by up to 0.3 eV (12%).", "notes": ["The energies here count from a higher, metastable form."], "adsorption_energy_eV": {"r²SCAN+rVV10": -0.27, "rev-vdW-DF2": -0.17, "RPBE-D3": -0.15, "HSE06-D3": -0.26, "ωB97M-V": -0.27}, "agreement": "The 5 functionals agree on the sign. They span 0.12 eV, or 44% of r²SCAN+rVV10's value.", "in_r²SCAN+rVV10": {"geometry": {"about": "A bond here is a distance within 0.4 Å of the sum of two covalent radii, or 0.3 Å with H, and a partial one within about 0.7 Å.", "binding": "Its H is near enough to the surface's Hf for a long or partial bond.", "bonds_to_the_surface": {"adsorbate H to surface Hf (which had bonds to 5 O)": {"ang": [2.43], "bond_index_ICOBI": [0.08]}}, "height_of_its_lowest_H_over_the_outermost_O_ang": 1.08, "its_most_changed_bonds_free_and_adsorbed_ang": {"H–H": [[0.741, 0.761]]}, "largest_move_in_the_slab_but_for_H_ang": {"O": 0.04}, "shortest_distance_to_its_periodic_images_ang": 9.64}, "parts_of_the_energy_eV": {"straining_the_slab": 0.01, "straining_the_adsorbate": 0.01, "joining_the_two_in_those_shapes": -0.29}, "rVV10's_term_within_the_whole_eV": -0.07, "bader_charges_e": {"net_on_the_adsorbate's_atoms": 0.01, "at_its_closest_bonds_before_and_after": {"adsorbate H": [0.0, 0.0], "surface Hf (which had bonds to 5 O)": [2.65, 2.66]}}, "dipole_of_the_free_adsorbate_debye": 0.0, "shift_of_the_vacuum_level_on_adsorption_eV": -0.16, "vibrations": {"about": "Harmonic and unscaled. The slab is fixed. Modes against the surface are rough, and those under 100 cm⁻¹ aren't listed.", "free_per_cm": [4434], "adsorbed_per_cm": [4130, 867, 546, 427, 313, 238], "change_of_zero_point_energy_on_adsorption_eV": 0.13}, "other_relaxed_structures": [{"binding": "Its H is near enough to the surface's Hf for a long or partial bond.", "closest_bonds": ["adsorbate H to surface Hf (which had bonds to 5 O), 2.56 Å"], "energy_from_the_same_zero_eV": -0.17}], "structure": {"about": "In Å, from the slab's nearest atom, with z along the outward normal.", "cell_ang": [[10.179, 0.0, 0.0], [0.0, 10.368, 0.0], [0.0, 0.0, 27.0]], "adsorbate": ["H -0.66 -1.50 1.82", "H -1.21 -0.97 1.86"], "nearest_atoms_of_the_slab": ["Hf 0.00 0.00 0.00", "O -1.22 1.31 0.88", "O 1.56 -1.26 0.60", "O -1.22 -3.93 0.88", "O -3.56 -1.26 0.61", "Hf -2.37 -2.63 -0.22", "O -0.80 -1.53 -1.12", "O 1.27 -3.90 -0.79", "O -1.10 0.98 -1.71", "Hf 2.73 -2.63 -0.24"]}}, "orbital_levels_from_the_vacuum_eV": {"about": "A thin slab's edges differ from a thick crystal's, and may be those of either face. An empty level within 1.2 eV of the vacuum is left out.", "r²SCAN+rVV10": {"clean_slab_over_the_whole_zone": {"highest_filled": -7.39, "lowest_empty": -3.16}, "free_adsorbate": {"highest_filled": -10.78}, "with_the_adsorbate_on_the_mesh": {"highest_filled": -7.24, "lowest_empty": -2.98, "shares_of_those_on_the_adsorbate": [0.0, 0.0]}}, "HSE06": {"clean_slab_over_the_whole_zone": {"highest_filled": -8.09, "lowest_empty": -2.76}, "free_adsorbate": {"highest_filled": -11.59}, "with_the_adsorbate_on_the_mesh": {"highest_filled": -7.94, "lowest_empty": -2.58, "shares_of_those_on_the_adsorbate": [0.0, 0.0]}}}, "runs_below": "They are those on the slab with its adsorbate, and any that ran out of memory. The references' had like inputs, and are left out with their warnings. The first steps were stopped after six on purpose, which the DFT code can call a failure.", "run_times": ["search for poses with the learned potential PET-MAD-S 1.6.0 and D3 (98 atoms): 689 s on 16 vCPUs (AMD EPYC).", "r²SCAN+rVV10 first steps from several poses in the DFT code (98 atoms): 565 s on 8 vCPUs (Intel Xeon).", "r²SCAN+rVV10 forces at displaced structures, for vibrations, in the DFT code (98 atoms): 1,094 s on 8 vCPUs (Intel Xeon).", "r²SCAN+rVV10 single point, 2 runs (98 atoms): 190 to 445 s each on 8 vCPUs (Intel Xeon).", "rev-vdW-DF2 and RPBE single points (98 atoms): 97 s on 8 vCPUs (Intel Xeon).", "HSE06 single point (98 atoms): 449 s on 8 vCPUs (AMD EPYC).", "ωB97M-V single point (98 atoms): 4,348 s on 8 vCPUs (Intel Xeon)."]}